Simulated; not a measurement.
{"material": "amorphous SiO₂/largely crystalline HfO₂ with an oxide layer of 50% Tb and 50% Ti", "family": "dipole layers between amorphous silica and largely crystalline hafnia", "design": {"dopant": "Tb", "codopant": "Ti", "share": 50}, "added_cations_1e14_per_cm2": {"Tb": 3.63, "Ti": 3.63}, "method": "Learned potentials made this structure. NEP89 quenched the two films, and PET-MAD relaxed them, and then, with every mass set to 25 u, melted the middle of the stack at 5000 K, held it at 3200 K for 4.5 ps, cooled it to 1400 K in 9 ps and then to 100 K, and relaxed it. r²SCAN in our DFT code at 500 eV (PAW, Γ point, dipole correction) then relaxed it for up to 12 steps, towards 0.12 eV/Å. Atoms tagged 0 stayed where the potentials put them, and those tagged 2 moved as one body. The undoped stacks' and crystalline oxides' values were calculated beforehand in our DFT code, with the same PAW files. A threshold shift is the vacuum step of a blank, which is the same stack with a layer of HfO₂, less this stack's. The learned potential is poor for open 4f shells, so it melted Y in place of Tb, and only the DFT relaxation tells the two apart. There Tb is trivalent, with its 4f electrons held in the core, so their levels are left out of the gap.", "check_against_measurements": "This method missed its check: for six elements, differences between mean shifts were 0.32 V off, where 0.25 was allowed and predicting no change gives 0.44. That supports a large change's direction, and not its size. The other quantities are unchecked. No measured shift was compared for Tb. Measured with Ti alone, in other stacks: about +0.25 V for 1 nm of its oxide (Maeng et al., Applied Physics Letters 96, 082905, 2010).", "limits": "There is no silicon channel, gate metal or fixed charge, and the layer was put at the interface by hand. The potentials have no explicit long-range electrostatics. PET-MAD's energies favour large dipoles more than r²SCAN's do, so it probably exaggerates differences between layers. The slab's free faces can set its gap. The melt's height is fixed by an assumed volume for each oxide, which the added thickness mostly repeats.", "note": "This is one small glass. Its step scatters from glass to glass by 0.6 to 1.2 V, depending on the layer, so only the mean of many is a prediction. A state's shares are as our DFT code divides it among the atoms, and another division would give other shares.", "caution": "Some of these results are doubtful; see the notes after them.", "zero_of_the_shifts": "The blank only adds HfO₂ to HfO₂, which should shift nothing, yet its vacuum step lies 0.26 ± 0.05 V from that of the stack with no layer, for an unknown cause. So the zero of these shifts is unsure by about that much, and those from the blank were mostly more negative than the measured ones. This layer's mean shift is negative from the blank and positive from the stack with no layer, so the calculation doesn't show which way it moves a threshold.", "threshold_shift_of_all_cells_V": {"mean": -0.234, "standard_error": 0.068, "cells": 128, "mean_from_the_stack_with_no_layer": 0.031}, "r2SCAN": {"vacuum_step_hafnia_less_silica_eV": -0.225, "slab_gap_eV": 2.5, "highest_filled_state_shares": {"O": 0.95, "Si": 0.0, "Hf": 0.04, "Ti": 0.0, "Tb": 0.0}, "lowest_empty_state_shares": {"O": 0.22, "Si": 0.02, "Hf": 0.02, "Ti": 0.73, "Tb": 0.0}, "threshold_shift_V": -0.543, "largest_force_left_eV_per_angstrom": 0.081, "dopants": {"Tb": {"effective_coordination_number": 5.02, "oxygen_bond_angstrom": 2.28, "share_of_its_oxygens_on_Si": 0.44, "share_of_its_oxygens_on_Hf": 0.38}, "Ti": {"effective_coordination_number": 3.83, "oxygen_bond_angstrom": 1.829, "share_of_its_oxygens_on_Si": 0.27, "share_of_its_oxygens_on_Hf": 0.47}}, "Si_O_Si_bridges": 42, "oxygens_on_one_Si": 12, "O_O_bonds": 0}, "structure_from_the_learned_potentials": {"cell_angstrom": [10.5, 10.5, 29.0], "elements": "O Si Si O O Si Si O O Si O O O O O O Si Si O O O O O Si O O O O O Si O O Si Si Si O O O O O Si O Si O O Si O Si O O O O O O Si Si Si O Si O Si O O O O O Si Si Si O O O O O Hf O O O O O Hf O Hf O Hf O O O O Hf O O O O O Hf O Hf Hf O Hf O O Hf Hf O O O O Hf O O Hf O O Hf Hf O Hf Hf O Hf Hf O O O Hf O O O O Hf O Hf O O Hf Hf O O O O O O O Ti O O O Ti Tb O Tb O O O Ti O O O Tb O O Tb O Ti", "tags": "1000100101101101111100110000111110100111001011001001100111001011001001112222122121212212112222211222212112121122122112121111112121122112221111111111111111111111111111", "positions_angstrom": [[8.287, 3.538, 13.347], [0.858, 0.258, 6.546], [0.683, 7.931, 6.198], [0.767, 7.976, 7.828], [0.005, 1.903, 9.914], [5.648, 7.048, 6.453], [1.409, 3.101, 6.611], [6.296, 1.628, 16.016], [6.904, 7.275, 5.4], [4.145, 1.003, 10.739], [3.973, 1.105, 12.369], [8.52, 2.298, 8.073], [4.379, 9.931, 10.556], [6.519, 1.499, 13.246], [2.857, 6.079, 7.918], [8.98, 6.833, 16.818], [7.465, 4.775, 12.668], [6.537, 3.124, 10.44], [8.452, 5.621, 11.703], [0.291, 9.394, 14.776], [10.346, 3.455, 6.353], [1.143, 9.414, 5.664], [5.34, 2.034, 10.287], [1.179, 6.524, 11.509], [4.306, 6.373, 5.797], [8.108, 4.556, 6.852], [7.948, 8.412, 7.485], [8.141, 2.042, 5.6], [3.66, 4.215, 12.808], [8.941, 1.745, 9.537], [1.786, 3.516, 10.912], [5.579, 7.767, 11.737], [5.242, 8.544, 10.403], [8.178, 8.204, 5.864], [9.03, 9.626, 10.741], [1.36, 10.481, 8.069], [1.685, 6.778, 5.67], [2.761, 1.367, 9.981], [6.448, 9.181, 9.493], [6.671, 5.801, 13.628], [8.206, 0.493, 6.154], [6.148, 6.028, 7.601], [8.901, 6.57, 10.503], [6.993, 0.261, 7.249], [5.588, 4.223, 15.535], [3.287, 10.375, 13.297], [1.627, 2.932, 8.198], [8.802, 3.104, 6.677], [8.481, 8.117, 10.82], [5.395, 8.51, 7.182], [6.852, 3.969, 9.103], [0.013, 6.431, 10.396], [4.554, 7.425, 9.429], [9.749, 0.4, 6.668], [2.838, 5.842, 6.324], [1.558, 2.43, 9.741], [2.092, 3.968, 12.459], [1.288, 5.386, 12.633], [6.639, 9.308, 7.917], [1.596, 1.596, 5.978], [1.338, 3.255, 15.164], [2.412, 4.269, 6.038], [2.268, 8.494, 9.502], [8.004, 2.396, 10.728], [9.667, 7.594, 5.675], [8.064, 9.692, 5.159], [3.011, 7.063, 9.262], [0.899, 9.18, 8.919], [7.376, 5.182, 8.169], [8.346, 6.088, 9.075], [1.392, 2.953, 13.522], [2.593, 6.333, 10.696], [4.487, 6.609, 22.03], [4.157, 8.358, 23.84], [3.008, 10.109, 23.414], [6.966, 4.859, 23.794], [8.397, 5.246, 19.516], [9.41, 8.362, 23.838], [7.008, 10.112, 21.835], [2.878, 8.62, 19.865], [0.344, 1.359, 22.308], [8.674, 0.892, 14.936], [5.601, 4.858, 22.316], [8.505, 1.168, 19.936], [3.011, 3.108, 23.412], [1.713, 4.864, 23.79], [6.367, 8.953, 15.58], [7.014, 6.603, 21.833], [8.686, 9.853, 17.08], [7.355, 10.146, 19.799], [4.484, 3.109, 22.021], [4.483, 10.112, 22.03], [9.735, 6.612, 22.025], [1.712, 1.359, 23.78], [9.409, 4.864, 23.841], [4.379, 9.817, 19.167], [6.273, 10.263, 18.077], [8.264, 6.609, 23.418], [5.599, 1.361, 22.319], [9.407, 1.355, 23.836], [8.262, 3.11, 23.423], [8.09, 4.325, 16.55], [1.759, 3.113, 21.828], [8.516, 3.203, 19.821], [10.08, 4.955, 17.252], [7.014, 3.109, 21.836], [3.716, 9.385, 17.452], [9.735, 3.113, 22.032], [0.864, 7.866, 12.369], [5.043, 3.07, 19.624], [9.729, 10.109, 22.02], [6.968, 8.359, 23.786], [1.918, 6.751, 19.632], [1.759, 10.106, 21.827], [1.763, 6.608, 21.828], [1.464, 3.26, 19.463], [9.744, 8.186, 18.144], [4.153, 1.363, 23.84], [10.29, 0.262, 16.098], [3.011, 6.608, 23.416], [0.569, 6.646, 18.106], [3.641, 4.993, 16.884], [6.863, 6.502, 19.575], [9.201, 10.299, 12.24], [5.739, 4.873, 20.249], [0.56, 9.826, 17.807], [0.35, 4.863, 22.313], [4.758, 3.495, 17.694], [1.716, 8.361, 23.785], [8.198, 8.292, 19.388], [3.31, 6.279, 18.346], [8.262, 10.108, 23.416], [6.965, 1.363, 23.795], [1.451, 10.187, 19.664], [0.374, 8.351, 20.068], [4.155, 4.855, 23.835], [0.348, 8.362, 22.31], [5.597, 8.36, 22.316], [0.288, 4.449, 15.478], [5.596, 1.109, 20.209], [3.273, 3.78, 19.798], [0.611, 1.45, 20.205], [4.139, 6.503, 15.333], [3.669, 0.464, 14.754], [0.055, 9.454, 10.22], [7.037, 10.387, 16.381], [0.747, 4.951, 20.237], [5.755, 8.503, 20.176], [6.963, 2.948, 18.652], [0.365, 9.463, 13.003], [4.168, 8.718, 15.601], [9.942, 3.269, 18.461], [4.635, 2.493, 14.335], [1.734, 0.038, 12.765], [6.29, 4.114, 11.695], [8.482, 0.188, 9.663], [6.556, 3.291, 16.8], [1.708, 4.235, 17.66], [3.038, 0.821, 19.302], [0.855, 1.87, 15.867], [7.044, 6.239, 15.889], [2.915, 3.589, 15.455], [6.124, 6.326, 17.778], [4.534, 6.386, 13.07], [3.632, 8.796, 13.383], [8.178, 1.67, 13.315]]}, "structure_after_r2SCAN": {"cell_angstrom": [10.5, 10.5, 29.0], "elements": "O Si Si O O Si Si O O Si O O O O O O Si Si O O O O O Si O O O O O Si O O Si Si Si O O O O O Si O Si O O Si O Si O O O O O O Si Si Si O Si O Si O O O O O Si Si Si O O O O O Hf O O O O O Hf O Hf O Hf O O O O Hf O O O O O Hf O Hf Hf O Hf O O Hf Hf O O O O Hf O O Hf O O Hf Hf O Hf Hf O Hf Hf O O O Hf O O O O Hf O Hf O O Hf Hf O O O O O O O Ti O O O Ti Tb O Tb O O O Ti O O O Tb O O Tb O Ti", "tags": "1000100101101101111100110000111110100111001011001001100111001011001001112222122121212212112222211222212112121122122112121111112121122112221111111111111111111111111111", "positions_angstrom": [[8.217, 3.508, 13.321], [0.858, 0.258, 6.546], [0.683, 7.931, 6.198], [0.767, 7.976, 7.828], [-0.017, 1.893, 9.904], [5.648, 7.048, 6.453], [1.409, 3.101, 6.611], [6.219, 1.735, 15.901], [6.904, 7.275, 5.4], [4.118, 1.015, 10.692], [3.912, 1.124, 12.308], [8.52, 2.298, 8.073], [4.375, 9.956, 10.47], [6.442, 1.464, 13.149], [2.857, 6.079, 7.918], [8.897, 6.966, 16.719], [7.434, 4.76, 12.64], [6.513, 3.112, 10.422], [8.453, 5.557, 11.662], [0.22, 9.444, 14.742], [10.346, 3.455, 6.353], [1.143, 9.414, 5.664], [5.308, 2.043, 10.23], [1.179, 6.554, 11.508], [4.306, 6.373, 5.797], [8.108, 4.556, 6.852], [7.948, 8.412, 7.485], [8.141, 2.042, 5.6], [3.624, 4.167, 12.746], [8.924, 1.726, 9.53], [1.733, 3.549, 10.875], [5.547, 7.805, 11.738], [5.229, 8.562, 10.394], [8.178, 8.204, 5.864], [8.994, 9.601, 10.707], [1.36, 10.481, 8.069], [1.685, 6.778, 5.67], [2.727, 1.375, 9.953], [6.46, 9.167, 9.49], [6.654, 5.823, 13.558], [8.206, 0.493, 6.154], [6.148, 6.028, 7.601], [8.91, 6.541, 10.491], [6.993, 0.261, 7.249], [5.494, 4.304, 15.41], [3.18, 10.429, 13.234], [1.627, 2.932, 8.198], [8.802, 3.104, 6.677], [8.478, 8.083, 10.811], [5.395, 8.51, 7.182], [6.852, 3.969, 9.103], [0.021, 6.407, 10.392], [4.553, 7.437, 9.415], [9.749, 0.4, 6.668], [2.838, 5.842, 6.324], [1.526, 2.433, 9.733], [2.047, 3.973, 12.424], [1.318, 5.424, 12.636], [6.639, 9.308, 7.917], [1.596, 1.596, 5.978], [1.217, 3.336, 15.101], [2.412, 4.269, 6.038], [2.267, 8.5, 9.502], [7.968, 2.361, 10.712], [9.667, 7.594, 5.675], [8.064, 9.692, 5.159], [3.011, 7.071, 9.261], [0.899, 9.18, 8.919], [7.376, 5.182, 8.169], [8.363, 6.083, 9.053], [1.293, 2.983, 13.464], [2.598, 6.351, 10.696], [4.37, 6.73, 21.909], [4.04, 8.48, 23.72], [2.891, 10.23, 23.294], [6.849, 4.98, 23.673], [8.292, 5.388, 19.37], [9.293, 8.483, 23.717], [6.891, 10.234, 21.714], [2.773, 8.731, 19.74], [0.228, 1.481, 22.187], [8.558, 0.879, 14.868], [5.484, 4.98, 22.195], [8.388, 1.303, 19.827], [2.894, 3.23, 23.291], [1.596, 4.986, 23.67], [6.336, 9.012, 15.49], [6.897, 6.724, 21.712], [8.588, 9.982, 17.055], [7.242, 10.284, 19.681], [4.367, 3.23, 21.901], [4.366, 10.233, 21.909], [9.619, 6.734, 21.904], [1.595, 1.481, 23.66], [9.292, 4.986, 23.72], [4.268, 9.922, 19.022], [6.159, 10.366, 17.942], [8.147, 6.731, 23.297], [5.482, 1.483, 22.198], [9.29, 1.476, 23.715], [8.146, 3.232, 23.302], [7.991, 4.45, 16.463], [1.642, 3.234, 21.707], [8.388, 3.338, 19.73], [9.992, 5.067, 17.178], [6.898, 3.231, 21.716], [3.584, 9.482, 17.319], [9.618, 3.235, 21.912], [0.838, 7.898, 12.341], [4.933, 3.191, 19.508], [9.612, 10.231, 21.899], [6.851, 8.48, 23.666], [1.812, 6.861, 19.522], [1.642, 10.228, 21.707], [1.646, 6.73, 21.707], [1.349, 3.361, 19.368], [9.639, 8.286, 18.08], [4.036, 1.485, 23.72], [10.202, 0.328, 16.046], [2.894, 6.73, 23.295], [0.472, 6.761, 18.01], [3.527, 5.079, 16.79], [6.745, 6.639, 19.466], [9.14, 10.293, 12.197], [5.634, 4.99, 20.128], [0.473, 9.91, 17.714], [0.233, 4.985, 22.193], [4.671, 3.601, 17.571], [1.599, 8.483, 23.664], [8.078, 8.405, 19.302], [3.179, 6.398, 18.201], [8.146, 10.23, 23.296], [6.848, 1.485, 23.675], [1.352, 10.301, 19.565], [0.266, 8.461, 19.964], [4.039, 4.976, 23.714], [0.232, 8.484, 22.189], [5.48, 8.482, 22.195], [0.166, 4.534, 15.376], [5.489, 1.221, 20.08], [3.164, 3.912, 19.635], [0.501, 1.554, 20.088], [4.06, 6.552, 15.207], [3.552, 0.517, 14.692], [0.028, 9.441, 10.202], [6.965, 10.486, 16.277], [0.639, 5.068, 20.117], [5.635, 8.615, 20.052], [6.852, 3.072, 18.543], [0.3, 9.492, 12.976], [4.129, 8.772, 15.498], [9.833, 3.386, 18.383], [4.558, 2.53, 14.291], [1.628, 0.116, 12.7], [6.253, 4.104, 11.671], [8.475, 0.166, 9.613], [6.468, 3.408, 16.688], [1.572, 4.344, 17.55], [2.929, 0.925, 19.16], [0.72, 1.953, 15.8], [6.977, 6.384, 15.805], [2.798, 3.662, 15.379], [5.99, 6.438, 17.674], [4.492, 6.337, 13.017], [3.523, 8.859, 13.283], [8.097, 1.642, 13.247]]}, "notes_on_the_results": {"known_limit": "Where our DFT code holds a lanthanide's 4f shell in the core, it uses pslibrary's PAW files with an added f projector. That projector was set by agreement with VASP, so a repeat in VASP isn't wholly independent. "}, "run_times": ["melt and quench of 2 cells with the learned potential PET-MAD, 64 runs (166 atoms): 2,041 to 7,983 s each on 4 vCPUs (AMD EPYC, Intel Xeon).", "r²SCAN relaxation in our DFT code, 128 runs (166 atoms): 125 to 1,268 s each on 16 vCPUs (AMD EPYC, Intel Xeon).", "HSE06 single point in our DFT code, 4 runs (166 atoms): 578 to 921 s each on 16 vCPUs (AMD EPYC, Intel Xeon)."]}